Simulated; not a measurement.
{"formula": "YAsO3", "space_group": "R3m", "property": "lattice thermal conductivity", "of": {"temperature_K": 600}, "method": {"name": "the phonons' Boltzmann equation with three-phonon, four-phonon and isotope scattering, and wave-like tunnelling between branches, on forces from r²SCAN", "program": "The DFT code, phono3py 4.13 and FourPhonon 1.3, with our own scripts for the force constants", "known_error": "In our test of r²SCAN near 300 K on 7 crystals with such strongly damped phonons, it was typically a factor of 1.4 from the measured value, and mostly too low."}, "notes": ["The crystal is taken as perfectly ordered, and any mixing of its elements on one kind of site, as in a solid solution, would usually lower the conductivity, and greatly if their masses differ widely.", "The conductivity is a mean over directions, for the perfect lattice as it is at 0 K, whether or not that survives to this temperature.", "The force constants were fitted to the forces in 166 randomly displaced supercells, with Born charges found by perturbation theory with r²SCAN.", "The strongest bonds set the cubic forces' share, which says little of a loosely held atom.", "The carriers' medians are weighted by the heat that each mode carries, and that of the free path needn't be the product of the other two. These medians follow whichever modes still carry the heat, so more scattering can raise them.", "Branches are counted from the lowest at each wavevector.", "The phonons' mesh has 2,541 wavevectors, and a listed mode's share of the heat is that of all its equivalent wavevectors together. The modes nearest Γ also stand for the longer waves that the mesh misses, so their shares, and those of the lowest frequencies, depend on the mesh. The four-phonon rates are sampled at random, so the lifetime and share of a mode that is scattered mostly that way can be far off.", "Tunnelling between branches is in the conductivity, and is left out of the shares of the heat and of the medians.", "Wavevectors q are in the reciprocal axes of the conventional cell.", "The remaining notes are on the crystal's structure and ground state.", "The gap in r²SCAN is typically 20 to 30% too narrow, by our tests."], "caution": "Some of these results are doubtful; see the notes after them.", "values": {"conductivity_W_per_m_K": 3.7, "conductivity_by_axis_W_per_m_K": {"a": 4.1, "b": 4.1, "c": 2.8}, "isotopically_pure_conductivity_W_per_m_K": 3.7, "conductivity_in_100_nm_grains_W_per_m_K": 2.7, "conductivity_by_axis_within_one_100_nm_grain_W_per_m_K": {"a": 3.0, "b": 3.0, "c": 1.9}, "frequency_below_which_heat_is_carried_in_100_nm_grains_cm-1": {"50%": 62, "90%": 143}, "percent_of_heat_by_the_lowest_three_branches_in_100_nm_grains": 88, "lattice_thermal_diffusivity_mm2_per_s": 1.7, "isochoric_heat_capacity_MJ_per_m3_K": 2.22, "heat_carriers": {"median_free_path_nm": 25, "median_speed_km_per_s": 2.4, "median_lifetime_ps": 7.9, "percent_of_heat_capacity_that_carries_half_the_heat": 1.0}, "frequency_below_which_heat_is_carried_cm-1": {"50%": 47, "90%": 112}, "percent_of_heat_by_frequency_cm-1": {"0 to 50": 53, "50 to 100": 34, "100 to 150": 6, "150 to 200": 1, "200 to 250": 0, "250 to 300": 0, "300 to 350": 1, "350 to 400": 0, "400 to 450": 0, "over 450": 5}, "percent_of_heat_by_branch": {"1": 27, "2": 37, "3": 28, "4": 1, "5": 0, "6": 0, "7 to 15": 6}, "modes_that_carry_the_most_heat": [{"branch": 3, "at": "q = (1/11, 0, 0)", "equivalent_wavevectors": 6, "frequency_cm-1": 34, "speed_km_per_s": 5.9, "lifetime_ps": 32, "percent_of_heat": 6.2}, {"branch": 2, "at": "q = (1/11, 0, 1/7)", "equivalent_wavevectors": 6, "frequency_cm-1": 19, "speed_km_per_s": 2.6, "lifetime_ps": 96, "percent_of_heat": 3.4}, {"branch": 2, "at": "q = (1/11, 0, 0)", "equivalent_wavevectors": 6, "frequency_cm-1": 14, "speed_km_per_s": 2.5, "lifetime_ps": 94, "percent_of_heat": 3.3}, {"branch": 1, "at": "q = (1/11, 0, 0)", "equivalent_wavevectors": 6, "frequency_cm-1": 14, "speed_km_per_s": 2.5, "lifetime_ps": 67, "percent_of_heat": 2.4}, {"branch": 3, "at": "q = (0, 0, 1/7)", "equivalent_wavevectors": 2, "frequency_cm-1": 24, "speed_km_per_s": 4.0, "lifetime_ps": 63, "percent_of_heat": 2.2}, {"branch": 2, "at": "q = (1/11, 1/11, 1/7)", "equivalent_wavevectors": 12, "frequency_cm-1": 28, "speed_km_per_s": 2.9, "lifetime_ps": 28, "percent_of_heat": 2.0}, {"branch": 1, "at": "q = (0, 1/11, 1/7)", "equivalent_wavevectors": 6, "frequency_cm-1": 18, "speed_km_per_s": 2.3, "lifetime_ps": 71, "percent_of_heat": 1.9}, {"branch": 1, "at": "q = (1/11, 0, 1/7)", "equivalent_wavevectors": 6, "frequency_cm-1": 15, "speed_km_per_s": 1.9, "lifetime_ps": 92, "percent_of_heat": 1.7}], "heat_capacity_weighted_anharmonic_linewidth_percent_of_frequency": 5.1, "cubic_forces_at_classical_thermal_displacements_percent_of_harmonic": 21, "four_phonon_percent_of_heat_carrying_phonons_scattering": 16, "tunnelling_percent_of_conductivity": 6}, "structure": {"cell": {"a": 6.092, "c": 8.114}, "sites": [["Y", "3a", 0, 0, 0], ["As", "3a", 0, 0, 0.3554], ["O", "9b", 0.1922, 0.8078, 0.8983]], "relaxed_in": "r²SCAN", "starting_structure": "a calculated one from the Alexandria database"}, "ground_state": {"method": "r²SCAN", "program": "dft", "energy_above_hull_meV_per_atom": 77, "magnetic_order": "none"}, "notes_on_the_results": {"notes": ["The conductivity would be 21% higher without four-phonon scattering, and 1% lower in the relaxation-time approximation.", "Our own correction for the longest sound waves, which phono3py's mesh samples poorly, gives 10% of the conductivity.", "The grains' walls are taken to scatter every phonon. The conductivity in grains includes 0.23 W/(m K) of tunnelling, which was calculated again with the walls' scattering added to the modes' widths. The values by axis within one grain include tunnelling.", "Tunnelling isn't calculated again for the mean values without four-phonon scattering and with one isotope of each element, but is held at 0.23 W/(m K).", "By the fitted force constants, the lowest optical mode at Γ is 145 cm⁻¹, moving the atoms mostly perpendicular to c, with 100% of its kinetic energy on O; and the lowest mode of the waves that double the cell, at q = (1/2, 0, 1/2), is 46 cm⁻¹, moving the atoms mostly perpendicular to c, with 41% of its kinetic energy on Y, 37% on As and 23% on O. A mode can be low because its atoms are heavy, so these shares needn't show which atom is held most loosely.", "At 600 K its phonons are strongly damped. Heat then also shifts their frequencies, which is left out, and can change the value by a third or more.", "A separate calculation of its harmonic spectrum, by frozen waves, found no imaginary mode at its own wavevectors."]}, "run_times": {"this_property": ["Drawing of randomly displaced supercells: 1 s on 4 vCPUs (AMD EPYC).", "r²SCAN single point, 170 runs: from 5 s (20 atoms, 2×2×2 k-mesh) to 21 s (30 atoms, 18 k-points) on 4 vCPUs (AMD EPYC), summing to 28 min.", "r²SCAN DFPT permittivity and Born charges with their ground state (5 atoms, 108 k-points, further k-points of its own for the field's response): 8 s on 4 vCPUs (AMD EPYC).", "phono3py and FourPhonon, phonon Boltzmann transport with three-phonon scattering and randomly sampled four-phonon processes, after a fit of force constants to given forces (5 atoms, 2,541 three-phonon q-points): 2.9 min on 16 vCPUs (Intel Xeon).", "Together these used 2.6 vCPU-hours."]}}